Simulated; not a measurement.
{"formula": "Mo2P4O15", "space_group": "P2_1/c", "property": "orbital make-up of the electronic states", "method": {"name": "r²SCAN+U (U = 2.7 eV on Mo), with Löwdin's projections of the states", "program": "our DFT code", "known_error": "In our tests on eleven compounds of Cr to Ni, VASP's U, which acts on other orbitals than our DFT code's, gave the d states 1 to 9 points more of the valence edge, in one made the lowest empty state another band's, and moved the d states' centre up by up to 0.4 eV and the anion's p down by up to 0.6 in the five where those were compared, while another choice of orbitals often changes a share by 10 to 60% of itself."}, "notes": ["Our DFT code projects the states on free atoms' orbitals, made orthogonal by Löwdin's method, and our own script averages over energy, so counts and shares are approximate.", "A shell's centre is the mean energy of the middle 80% of its filled states, over all its element's atoms, and its marks are the means around their 10% and 90% points. Its count includes its share of the bonds, so a formally empty shell has one too.", "What a shell has below the lowest energy that is counted, as in the 2s bands of N, O and F, is left out, so its count can be short.", "Energies are from the valence-band top, and states are counted down to −12 eV. A shell may have gaps between its marks, so its centre is a mean and needn't be a level. Weight in a distant band can pull a mark far out, and the centre too.", "The U lowers the filled states of the shell that it acts on and raises the empty ones, so these figures depend on its size.", "The shares of the highest filled and the lowest empty state are means over any states that are degenerate with them. Those within 0.3 eV can differ, since a flatter band nearby can outweigh that state.", "The rest of the states lies in shells that aren't named, such as most elements' outer s, or in no orbital, as between the atoms. Most metals' empty p shells aren't projected on, so their neighbours' counts and shares take in part of that weight.", "The remaining notes are on the crystal's structure and ground state.", "The gap in r²SCAN+U may be too narrow, but a U on Mo or W can also open a gap in a crystal that is really a metal.", "r²SCAN+U can choose the wrong magnetic order, or give one to a crystal that really has none.", "A U can give moments to a compound with one d electron that really has none, as it does the metal SrVO₃, and VO₂, whose ions really pair."], "caution": "The crystal's structure or ground state is in some doubt; see the notes after the results.", "values": {"filled_shells": {"Mo 4d": {"electrons_per_atom": 3.5, "centre_eV": -4.35, "lower_mark_eV": -7.5, "upper_mark_eV": -0.5}, "P 3p": {"electrons_per_atom": 1.0, "centre_eV": -6.4, "lower_mark_eV": -9.9, "upper_mark_eV": -2.9}, "O 2p": {"electrons_per_atom": 4.9, "centre_eV": -3.89, "lower_mark_eV": -7.6, "upper_mark_eV": -1.6}}, "shares_within_0.3_eV_of_the_valence_band_top_percent": {"Mo 4d": 48, "O 2p": 46, "P 3p": 2, "the rest": 4}, "shares_within_0.3_eV_of_the_conduction_band_bottom_percent": {"Mo 4d": 59, "O 2p": 34, "P 3p": 2, "the rest": 6}, "shares_of_the_highest_filled_state_percent": {"Mo 4d": 49, "O 2p": 46, "P 3p": 1, "the rest": 4}, "shares_of_the_lowest_empty_state_percent": {"Mo 4d": 58, "O 2p": 33, "P 3p": 3, "the rest": 7}}, "structure": {"cell": {"a": 8.351, "b": 6.698, "c": 10.941, "beta": 105.67}, "sites": [["Mo", "4e", 0.2995, 0.2434, 0.3432], ["P", "4e", 0.0831, 0.6257, 0.6214], ["P", "4e", 0.3187, 0.5533, 0.1003], ["O", "2a", 0, 0, 0], ["O", "4e", 0.0471, 0.2294, 0.8309], ["O", "4e", 0.1735, 0.714, 0.0585], ["O", "4e", 0.2054, -0.0027, 0.2147], ["O", "4e", 0.2597, 0.1004, 0.6791], ["O", "4e", 0.3304, 0.0276, 0.4747], ["O", "4e", 0.3428, 0.0627, 0.9404], ["O", "4e", 0.4734, 0.6651, 0.1737]], "relaxed_in": "r²SCAN+U (U = 2.7 eV on Mo)", "starting_structure": "a calculated one from the Alexandria database"}, "ground_state": {"method": "r²SCAN+U", "program": "our DFT code", "energy_above_hull_meV_per_atom": 0, "magnetic_order": "antiferromagnetic"}, "notes_on_the_results": {"notes": ["The remaining notes are on the crystal's structure and ground state.", "The electrons with a U may settle in several states, and this is the lowest that a search found in this cell."]}, "run_times": {"this_property": ["Our DFT code, r²SCAN+U single point with density of states (42 atoms, 36 k-points, 378-point k-mesh for the density of states, spin-polarised): 10 min on 16 vCPUs (AMD EPYC)."]}}